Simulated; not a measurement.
{"formula": "CaRu2Sn2B", "space_group": "P4/mmm", "property": "relaxed structure and formation energy", "method": {"name": "r²SCAN", "program": "dft", "known_error": "On alloys and other crystals with few anions or none in our tests, it missed measured formation enthalpies by 0.05 eV per atom and volumes by 1.5% on average. Its competing phases and elements may have used any of our builds. Put on one zero, their energies agreed within 0.13 meV per atom in nine of ten, but about one magnetic run in fifty ended in another state."}, "notes": ["A learned potential took the relaxation's first steps, and DFT finished it. No distortion of lower symmetry was looked for, except any that an order of spins or orbitals brings, so the crystal may be unstable against one.", "The values with spin–orbit coupling rest on a further run, with no atom moved. All the others leave it out.", "The hull is built from a list of measured and predicted phases of these elements, in the same method. Most of those were relaxed by a learned potential and then loosely by DFT, which in a few left the potential's cell as it was.", "In our tests the cohesive energies of 22 transition metals missed by 0.4 eV per atom on average, and a compound carries its elements' errors in proportion.", "The states at the Fermi level are averaged over about 0.1 eV.", "Our list of phases has no other structure of this formula, so none was compared.", "r²SCAN puts grey tin, the reference for Sn, about 0.1 eV per atom too far below white tin, the metal (against the real difference in Mehl et al., arXiv:2010.07168). So a metal's formation energy can be about 0.1 eV too high for each Sn atom, as our fit to measured intermetallics also finds, with a wide scatter. That changes its energy above the hull only where elemental Sn is a competing phase."], "values": {"formation_energy_eV_per_atom": -0.374, "energy_above_hull_meV_per_atom": 42, "cohesive_energy_eV_per_atom": 4.94, "band_gap_eV": 0.0, "states_at_fermi_level_per_eV_per_atom": 0.32, "unenhanced_sommerfeld_coefficient_mJ_per_K2_per_mol_of_atoms": 0.76, "density_g_per_cm3": 7.38, "volume_Å3_per_atom": 18.4, "magnetic_order": "none", "formation_energy_with_spin_orbit_eV_per_atom": -0.373, "band_gap_with_spin_orbit_eV": 0.0, "states_at_fermi_level_with_spin_orbit_per_eV_per_atom": 0.32, "dimensions_of_bonding": 3, "is_polar": false, "nearest_neighbours_Å": {"Ru–B": 2.12, "Ru–Sn": 2.68, "Ca–B": 3.07}, "neighbours": {"Ca": "2 B at 3.07 Å and 8 Sn at 3.32 Å", "Ru": "2 B at 2.12 Å (180° apart), 4 Sn at 2.68 Å and 4 Ru at 3.00 Å", "Sn": "4 Ru at 2.68 Å, 1 Sn at 2.85 Å and 4 Ca at 3.32 Å [1 more Sn at 3.30 Å]", "B": "4 Ru at 2.12 Å and 2 Ca at 3.07 Å"}, "shortest_distances_of_other_pairs_Å": {"Ca–Ru": 3.73}, "lowest_mixture_of_other_formulas": [{"formula": "CaRu4Sn6", "space_group": "I-42m", "share_of_atoms": 0.367, "formation_energy_eV_per_atom": -0.266, "structure_is_from": "OQMD"}, {"formula": "RuB", "space_group": "P-6m2", "share_of_atoms": 0.333, "formation_energy_eV_per_atom": -0.356, "structure_is_by_analogy": true}, {"formula": "CaSn", "space_group": "Cmcm", "share_of_atoms": 0.267, "formation_energy_eV_per_atom": -0.75, "structure_is_from": "the Materials Project"}, {"formula": "Ru", "share_of_atoms": 0.033}], "energy_above_that_mixture_meV_per_atom": 42}, "structure": {"cell": {"a": 4.239, "c": 6.143}, "sites": [["Ca", "1a", 0, 0, 0], ["Ru", "2e", 0, 0.5, 0.5], ["Sn", "2h", 0.5, 0.5, 0.2318], ["B", "1b", 0, 0, 0.5]], "relaxed_in": "r²SCAN", "before_relaxation": {"source": "a calculated one from the Alexandria database", "space_group": "P4/mmm", "cell": {"a": 4.265, "c": 6.197}, "sites": [["Ca", "1a", 0, 0, 0], ["Ru", "2e", 0, 0.5, 0.5], ["Sn", "2h", 0.5, 0.5, 0.2308], ["B", "1b", 0, 0, 0.5]]}}, "notes_on_the_results": {"notes": ["The formation energy is relative to fcc Ca, hcp Ru, grey Sn and α-rhombohedral B.", "No lower state came from starting with parallel spins."]}, "run_times": {"relaxation_and_ground_state": ["The learned potential PET-MAD, first guess at the structure, which DFT may not use (6 atoms): 13 s on 4 vCPUs (AMD EPYC).", "r²SCAN single point, 5 runs (6 atoms): from 7 s (294 k-points, spin-polarised, light settings) to 10 s (810 k-points) on 4 vCPUs, summing to 41 s.", "r²SCAN relaxation (6 atoms, 360 k-points, 6 steps): 15 s on 4 vCPUs (AMD EPYC).", "r²SCAN single point with band energies (6 atoms, 392 k-points, bands at 193 k-points): 14 s on 4 vCPUs (AMD EPYC).", "r²SCAN single point with density of states (6 atoms, 245 k-points, 1,960-point k-mesh for the density of states): 9 s on 4 vCPUs (AMD EPYC).", "r²SCAN+SOC single point with density of states (6 atoms, 245 k-points, 1,960-point k-mesh for the density of states): 17 s on 16 vCPUs (AMD EPYC).", "Together these used 11 vCPU-minutes."]}}